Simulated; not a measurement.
{"formula": "MgZnSe2", "space_group": "Pnma", "property": "band gap under pressure", "method": {"name": "r²SCAN+rVV10, from cells of slightly less and more volume with the shape and atoms relaxed, at 0 K", "program": "dft", "known_error": "In our tests of r²SCAN on nine mostly stiff crystals without moments, the gap's dE/d ln V was on average 1.0 eV from the measured one and its dE/dP 7 meV per GPa, though a soft crystal's error per GPa can be many times that."}, "notes": ["The remaining notes are on the crystal's structure and ground state.", "The gap in r²SCAN+rVV10 is typically 20 to 30% too narrow, by our tests."], "caution": "Some of these results are doubtful; see the notes after them.", "values": {"gap_slope_with_pressure_meV_per_GPa": 83.7, "gap_slope_with_log_volume_eV": -3.56, "least_direct_gap_slope_with_log_volume_eV": -3.56, "hydrostatic_bulk_modulus_GPa": 42.5}, "structure": {"cell": {"a": 10.282, "b": 4.124, "c": 10.606}, "sites": [["Mg", "4c", 0.0415, 0.25, 0.1271], ["Zn", "4c", 0.116, 0.25, 0.5494], ["Se", "4c", 0.3486, 0.25, 0.535], ["Se", "4c", 0.475, 0.25, 0.1433]], "relaxed_in": "r²SCAN+rVV10", "starting_structure": "a calculated one from the Alexandria database"}, "ground_state": {"method": "r²SCAN+rVV10", "program": "dft", "energy_above_hull_meV_per_atom": 148, "band_gap_eV": 2.6, "magnetic_order": "none"}, "notes_on_the_results": {"notes": ["With 2% less and more volume (steps of 0.02 in ln V), and the shape and atoms relaxed, the pressure changes by +0.87 and −0.83 GPa, which is a bulk modulus of 42.5 GPa. Each 1% of volume changes a by 0.25%, b by 0.37% and c by 0.38%.", "The r²SCAN+rVV10 gap changes by +71 meV when squeezed and by −71 meV when stretched, so dE/d ln V is −3.56 eV and dE/dP is 83.7 meV per GPa.", "The gap stays direct, so the least direct gap has nearly the same slope.", "In this method a strain lowers the structure's energy, so it is mechanically unstable, and these results are for it with its symmetry kept.", "The remaining notes are on the crystal's structure and ground state.", "Another structure of this formula, one from Alexandria in space group Pna2_1, lies 124 meV per atom below the crystal."]}, "run_times": {"this_property": ["r²SCAN+rVV10 relaxation in a fixed cell, 8 runs (16 atoms, 90 k-points): from 15 s (3 steps) to 23 s (4 steps) on 16 vCPUs (AMD EPYC), summing to 2.4 min.", "r²SCAN+rVV10 single point with band energies, 3 runs (16 atoms, 24 k-points, bands at 24 k-points): 7 to 10 s each on 16 vCPUs, summing to 25 s.", "Together these used 46 vCPU-minutes."]}}